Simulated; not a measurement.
{"formula": "SrCa3Ag8", "space_group": "R3m", "property": "orbital make-up of the electronic states", "method": {"name": "r²SCAN, with Löwdin's projections of the states", "program": "our DFT code", "known_error": "In our tests on 61 crystals, our DFT code and VASP agreed within 0.05 eV on a centre and 1 point on a share nine times in ten, but another choice of orbitals often changes a share by 10 to 60% of itself, and typically moves a centre by 0.1 eV, or by 0.3 for an early metal's d and 0.7 for a metal's p."}, "notes": ["Our DFT code projects the states on free atoms' orbitals, made orthogonal by Löwdin's method, and our own script averages over energy, so counts and shares are approximate.", "A shell's centre is the mean energy of the middle 80% of its filled states, over all its element's atoms, and its marks are the means around their 10% and 90% points. Its count includes its share of the bonds, so a formally empty shell has one too.", "Energies are from the Fermi level, and states are counted down to −12 eV. A shell may have gaps between its marks, so its centre is a mean and needn't be a level. Weight in a distant band can pull a mark far out, and the centre too.", "Densities of states are of both spins, and are converged to about 5%, except beside narrow peaks and in dips. Those at the Fermi level are averaged over about 0.1 eV, so beside a steep edge they take in its tail.", "The empty d shells of Sr and Ca are projected on for the shares, and not for the counts.", "The d shells of Sr and Ca are wide enough to take in part of the neighbours' states, so their weight at the Fermi level can be too high."], "caution": "Some of these results are doubtful; see the notes after them.", "structure": {"cell": {"a": 5.758, "c": 28.298}, "sites": [["Sr", "3a", 0, 0, 0], ["Ca", "3a", 0, 0, 0.1265], ["Ca", "3a", 0, 0, 0.4986], ["Ca", "3a", 0, 0, 0.6218], ["Ag", "3a", 0, 0, 0.3115], ["Ag", "3a", 0, 0, 0.812], ["Ag", "9b", 0.1667, 0.8333, 0.3965], ["Ag", "9b", 0.1673, 0.8327, 0.8942]], "relaxed_in": "r²SCAN", "starting_structure": "a calculated one from the Alexandria database"}, "values": {"filled_shells": {"Ag 4d": {"electrons_per_atom": 9.9, "centre_eV": -4.93, "lower_mark_eV": -5.8, "upper_mark_eV": -4.0}}, "states_at_the_fermi_level_per_eV_per_atom": 0.52, "mean_states_per_eV_per_atom_in_ranges_from_the_fermi_level": {"−1.5 to 0 eV": 0.35, "−0.3 to 0 eV": 0.51, "0 to 0.3 eV": 0.51, "0 to 1.5 eV": 0.55}, "shares_at_the_fermi_level_percent": {"Ca 3d": 30, "Sr 4d": 16, "Ag 4d": 9, "the rest": 45}, "states_at_the_fermi_level_per_eV_per_atom_of_its_element": {"Sr 4d": 1.01, "Ca 3d": 0.63, "Ag 4d": 0.067}}, "ground_state": {"method": "r²SCAN", "program": "our DFT code", "energy_above_hull_meV_per_atom": 53, "magnetic_order": "none"}, "notes_on_the_results": {"notes": ["Within 1.5 eV of the Fermi level the density of states, per eV and atom and averaged over about 0.1 eV, is highest (0.66) at +0.65 eV. Within 1.5 eV of the Fermi level it is lowest (0.27) at −1.30 eV.", "The rest of the states lies in shells that aren't named, such as most elements' outer s, or in no orbital, as between the atoms. At the Fermi level it is so large that the named shells are a poor description. Most metals' empty p shells aren't projected on, so their neighbours' counts and shares take in part of that weight."]}, "run_times": {"this_property": ["Our DFT code, r²SCAN single point with density of states, 2 runs (12 atoms, 7×7×7 k-mesh, 14×14×14 k-mesh for the density of states): 76 s to 3.7 min each on 16 vCPUs.", "Of these, the runs added for the analysis of the shells (methods run: r²SCAN) used 20 vCPU-minutes.", "Of these, the runs added for the analysis of the Fermi level (methods run: r²SCAN) used 59 vCPU-minutes.", "A calculation may also rest on runs that weren't added for it."]}}